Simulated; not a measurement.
{"formula": "Ba3ZnON2", "space_group": "P4/mmm", "property": "point defect", "of": {"defect": "Ba on Zn's site"}, "method": {"name": "HSE06 supercell at one k-point, with the atoms held where r²SCAN left them after a search in PBEsol, and corrected for its size", "program": "VASP 6.6.1, with our DFT code for the band gap and the permittivities, and pydefect 0.10.1 for the correction"}, "notes": ["Charges from +2 to −2 were calculated, in a supercell of 56 atoms whose images lie 11.6 Å apart. There, at one mean-value k-point, away from Γ, VASP relaxed 13 defect structures with PBEsol, and then, with r²SCAN, the best at each charge that the defect held. A relaxation stops, often at its first step in the second functional, once it is predicted to gain under 4 meV more in the first or 8 meV in the second, and that gain is counted. One that runs out of steps may have up to 50 meV left. The size correction (after Kumagai and Oba) uses a static permittivity of 53 to 56 by axis.", "An electron that might trap itself beside it wasn't sought. Only the nearest neighbours are listed, so longer bonds may be left out."], "structure": {"cell": {"a": 4.107, "c": 9.167}, "sites": [["Ba", "1a", 0, 0, 0], ["Ba", "2h", 0.5, 0.5, 0.2818], ["Zn", "1b", 0, 0, 0.5], ["O", "1c", 0.5, 0.5, 0], ["N", "2g", 0, 0, 0.3011]], "relaxed_in": "r²SCAN", "starting_structure": "a calculated one from the Materials Project"}, "values": {"host_band_gap_eV": 1.29, "stable_charges": [1, 0], "transition_levels": [{"charges": "+1/0", "above_valence_band_eV": 0.5, "below_conduction_band_eV": 0.79}]}, "ground_state": {"method": "r²SCAN", "program": "our DFT code", "energy_above_hull_meV_per_atom": 9, "magnetic_order": "none"}, "notes_on_the_results": {"notes": ["VASP then ran HSE06 on five of the defect's structures and on the perfect cell, with the atoms held. Those are the states that were stable in r²SCAN or might become so, and the hybrid hasn't tested any other charge. The valence-band top is the perfect cell's highest level, moved by r²SCAN's step from its k-point to the true top, and the gap of 1.3 eV is HSE06's by our DFT code.", "As the Fermi level rises through the gap, the defect's charge goes from +1 to 0. (+1/0) lies 0.50 eV above the valence-band top and 0.79 eV below the conduction-band bottom. No negative state was found to be stable in the gap (though the crossing (0/−1) lies only 0.12 eV inside the conduction band).", "Counting from the valence-band top, the study from r²SCAN's energies, in the same gap, has (+1/0) at 0.59 eV.", "At a charge of 0, it has 2 N at 2.41 Å, where Zn had 2 N at 1.82 Å, and lies 0.8 Å off the site. At a charge of +1, with one unpaired electron and 79% of the atoms' spin on two N, it has 2 N at 2.35 Å, where Zn had 2 N at 1.82 Å, and lies 0.8 Å off the site.", "The remaining notes are on the crystal's structure and ground state.", "At its size, the gap in r²SCAN is typically 20 to 40% too narrow, by our tests, and can be under half the real one."], "on_the_method": {"known_error": "This sort of defect wasn't checked systematically, but donors' levels deeper than 0.1 eV were 0.3 eV from measured ones on average, and anion vacancies' 0.5 eV."}}, "run_times": {"this_property": ["Our DFT code, r²SCAN single point (7 atoms, 64 k-points): 7 s on 4 vCPUs (Intel Xeon).", "Our DFT code, HSE06 single point with band energies (7 atoms, 147 k-points, bands at 2 k-points): 57 s on 16 vCPUs (Intel Xeon).", "Our DFT code, r²SCAN single point with band energies (7 atoms, 128 k-points, bands at 4 k-points): 9 s on 4 vCPUs (Intel Xeon).", "Our DFT code, r²SCAN DFPT Γ-point phonons, permittivity and Born charges with their ground state (7 atoms, 256 k-points, further k-points of its own for the field's response): 50 s on 16 vCPUs (AMD EPYC).", "Our DFT code, r²SCAN DFPT Γ-point phonons with their ground state (7 atoms, 968 k-points): 51 s on 16 vCPUs (AMD EPYC).", "pydefect, finite-size charge corrections, 21 runs: 2 to 3 s each on 4 vCPUs, summing to 53 s.", "Its runs, timed or not, include those on the perfect crystal, and the semilocal search for the defect's structures."]}}